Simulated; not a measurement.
{"formula": "Ga2SeS2", "space_group": "Cc", "property": "relaxed structure and formation energy", "method": {"name": "r²SCAN", "program": "dft", "known_error": "On compounds other than oxides and halides in our tests, it missed measured formation enthalpies by 0.06 eV per atom and volumes by 1.6% on average. Its competing phases and elements may have used any of our builds. Put on one zero, their energies agreed within 0.13 meV per atom in nine of ten, but about one magnetic run in fifty ended in another state."}, "notes": ["A learned potential took the relaxation's first steps, and DFT finished it. No distortion of lower symmetry was looked for, except any that an order of spins or orbitals brings, so the crystal may be unstable against one.", "The hull is built from a list of measured and predicted phases of these elements, in the same method. Most of those were relaxed by a learned potential and then loosely by DFT, which in a few left the potential's cell as it was.", "A label such as Ga1 counts that element's sites, in the structure's order.", "The formation energy is relative to α-Ga, trigonal Se and orthorhombic S₈.", "The gap in r²SCAN is typically 20 to 30% too narrow, by our tests."], "structure": {"cell": {"a": 11.507, "b": 6.464, "c": 7.209, "beta": 120.71}, "sites": [["Ga", "4a", 0, 0.0683, 0], ["Ga", "4a", 0.1542, 0.4038, 0.4856], ["Se", "4a", 0.3587, 0.3903, 0.1086], ["S", "4a", 0.0302, 0.4137, 0.1095], ["S", "4a", 0.1968, 0.0879, 0.6202]], "relaxed_in": "r²SCAN", "before_relaxation": {"source": "a calculated one from the Open Quantum Materials Database", "space_group": "Cc", "cell": {"a": 11.542, "b": 6.506, "c": 7.246, "beta": 120.7}, "sites": [["Ga", "4a", 0, 0.0693, 0], ["Ga", "4a", 0.1539, 0.4027, 0.4873], ["Se", "4a", 0.3574, 0.3848, 0.1061], ["S", "4a", 0.0266, 0.4155, 0.1095], ["S", "4a", 0.1987, 0.0866, 0.6236]]}}, "values": {"formation_energy_eV_per_atom": -0.769, "energy_above_hull_meV_per_atom": 10, "cohesive_energy_eV_per_atom": 3.59, "band_gap_eV": 2.13, "gap_is_direct": true, "least_direct_gap_eV": 2.13, "density_g_per_cm3": 4.07, "volume_Å3_per_atom": 23.05, "magnetic_order": "none", "dimensions_of_bonding": 3, "is_polar": true, "nearest_neighbours_Å": {"Ga–S": 2.21, "Ga–Se": 2.42}, "neighbours": {"Ga1": "2 S at 2.21 and 2.33 Å and 2 Se at 2.42 and 2.45 Å [GaS₂Se₂ tetrahedron, angles 100 to 116°]", "Ga2": "3 S (1 at 2.21, 1 at 2.33 and 1 at 2.35 Å) and 1 Se at 2.44 Å [GaS₃Se tetrahedron, angles 104 to 114°]", "Se": "3 Ga (1 at 2.42, 1 at 2.44 and 1 at 2.45 Å)", "S1": "3 Ga (2 at 2.33 and 1 at 2.35 Å)", "S2": "2 Ga at 2.21 Å (107° apart)"}, "shortest_distances_of_other_pairs_Å": {"Ga–Ga": 3.56}, "lowest_mixture_of_other_formulas": [{"formula": "Ga2S3", "space_group": "Cc", "share_of_atoms": 0.667, "formation_energy_eV_per_atom": -0.813, "structure_is_from": "the Materials Project"}, {"formula": "Ga2Se3", "space_group": "Cc", "share_of_atoms": 0.333, "formation_energy_eV_per_atom": -0.704, "structure_is_from": "the Materials Project"}], "energy_above_that_mixture_meV_per_atom": 8}, "notes_on_the_results": {"notes": ["Through its 2 Se and 2 S, Ga1 shares corners with 7 Ga (Ga–S/Se–Ga 99 to 111°). Through its 1 Se and 3 S, Ga2 shares corners with 7 Ga (Ga–S/Se–Ga 105 to 111°).", "The crystal lies 10 meV per atom above another structure of this formula, one built by analogy with a form of Ga₂TeS₂, in space group I4_1md. That structure has a formation energy of −0.778 eV per atom and 25.0 Å³ per atom, and is listed with 10 atoms in its primitive cell. On its own mesh of k-points, that structure's gap is 2.9 eV in r²SCAN.", "No moments survive from a start with parallel spins.", "The band gap is direct, at Γ."]}, "run_times": {"relaxation_and_ground_state": ["The learned potential PET-MAD, first guess at the structure, which DFT may not use (10 atoms): 11 s on 4 vCPUs (Intel Xeon).", "r²SCAN single point, 2 runs (10 atoms): 20 s (48 k-points, spin-polarised) and 22 s (180 k-points) on 4 vCPUs (AMD EPYC).", "r²SCAN relaxation (10 atoms, 48 k-points, 8 steps): 24 s on 4 vCPUs (AMD EPYC).", "r²SCAN single point with band energies (10 atoms, 48 k-points, bands at 88 k-points): 9 s on 16 vCPUs (AMD EPYC).", "r²SCAN single point with band energies (10 atoms, 48 k-points, bands at 5 k-points): 11 s on 4 vCPUs (AMD EPYC).", "Together these used 8.3 vCPU-minutes."]}}